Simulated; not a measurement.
{"formula": "CuRhS2", "space_group": "R3m", "property": "relaxed structure and formation energy", "method": {"name": "r²SCAN", "program": "dft", "known_error": "On compounds other than oxides and halides in our tests, it missed measured formation enthalpies by 0.06 eV per atom and volumes by 1.6% on average. Its competing phases and elements may have used any of our builds. Put on one zero, their energies agreed within 0.13 meV per atom in nine of ten, but about one magnetic run in fifty ended in another state."}, "notes": ["A learned potential took the relaxation's first steps, and DFT finished it. No distortion of lower symmetry was looked for, except any that an order of spins or orbitals brings, so the crystal may be unstable against one.", "The hull is built from a list of measured and predicted phases of these elements, in the same method. Most of those were relaxed by a learned potential and then loosely by DFT, which in a few left the potential's cell as it was.", "In our tests the cohesive energies of 22 transition metals missed by 0.4 eV per atom on average, and a compound carries its elements' errors in proportion.", "A label such as S1 counts that element's sites, in the structure's order.", "The formation energy is relative to fcc Cu, fcc Rh and orthorhombic S₈.", "Our list of phases has no other structure of this formula, so none was compared.", "r²SCAN puts Cu's and Ag's filled d levels too high, so such a compound's gap is typically 0.6 to 1.1 eV too narrow, and can close."], "caution": "Some of these results are doubtful; see the notes after them.", "structure": {"cell": {"a": 3.52, "c": 18.076}, "sites": [["Cu", "3a", 0, 0, 0], ["Rh", "3a", 0, 0, 0.1491], ["S", "3a", 0, 0, 0.4037], ["S", "3a", 0, 0, 0.8801]], "relaxed_in": "r²SCAN", "before_relaxation": {"source": "a calculated one from the Alexandria database", "space_group": "R3m", "cell": {"a": 3.56, "c": 18.103}, "sites": [["Cu", "3a", 0, 0, 0], ["Rh", "3a", 0, 0, 0.1488], ["S", "3a", 0, 0, 0.404], ["S", "3a", 0, 0, 0.8793]]}}, "values": {"formation_energy_eV_per_atom": -0.461, "energy_above_hull_meV_per_atom": 43, "cohesive_energy_eV_per_atom": 4.27, "band_gap_eV": 0.17, "gap_is_direct": false, "least_direct_gap_eV": 0.77, "density_g_per_cm3": 5.92, "volume_Å3_per_atom": 16.16, "magnetic_order": "none", "dimensions_of_bonding": 3, "is_polar": true, "nearest_neighbours_Å": {"Cu–S": 2.17, "Rh–S": 2.34}, "neighbours": {"Cu": "4 S (1 at 2.17 and 3 at 2.40 Å) and 1 Rh at 2.69 Å [CuS₄ tetrahedron, uneven bonds, angles 94 to 122°]", "Rh": "6 S (3 at 2.34 and 3 at 2.48 Å) and 1 Cu at 2.69 Å [RhS₆ octahedron, angles 86 to 97°]", "S1": "3 Cu at 2.40 Å and 3 Rh at 2.48 Å", "S2": "1 Cu at 2.17 Å and 3 Rh at 2.34 Å"}, "shortest_distances_of_other_pairs_Å": {"Cu–Cu": 3.52, "Rh–Rh": 3.52}, "lowest_mixture_of_other_formulas": [{"formula": "CuRh2S4", "space_group": "Fd-3m", "share_of_atoms": 0.875, "formation_energy_eV_per_atom": -0.576, "structure_is_from": "the Materials Project"}, {"formula": "Cu", "share_of_atoms": 0.125}], "energy_above_that_mixture_meV_per_atom": 43}, "notes_on_the_results": {"notes": ["With a gap as narrow as this crystal's, r²SCAN can put the wrong valley lowest, as it does in Ge.", "Through its 4 S, Cu shares a face with 1 Rh, and corners with 6 Cu (Cu–S–Cu 94°) and 9 Rh. Through its 6 S, Rh shares a face with 1 Cu, edges with 6 Rh, and corners with 9 Cu.", "No moments survive from a start with parallel spins.", "The band gap is indirect, from a point near k = (0.01, 0.14, 1.33) to a point near k = (0.29, 0.29, 0). The least direct gap lies at a point near k = (0.25, 0, 0.94). Here k is in the reciprocal axes of the conventional cell."]}, "run_times": {"relaxation_and_ground_state": ["The learned potential PET-MAD, first guess at the structure, which DFT may not use (4 atoms): 14 s on 4 vCPUs (Intel Xeon).", "r²SCAN single point, 5 runs (4 atoms): from 4 s (196 k-points, light settings) to 9 s (578 k-points) on 4 vCPUs (Intel Xeon), summing to 34 s.", "r²SCAN relaxation (4 atoms, 784 k-points, 5 steps): 15 s on 4 vCPUs (Intel Xeon).", "r²SCAN single point with band energies, 3 runs (4 atoms, 432 k-points): from 7 s (bands at 12 k-points) to 10 s (bands at 182 k-points) on 4 vCPUs (Intel Xeon), summing to 26 s.", "Together these used 5.9 vCPU-minutes."]}}